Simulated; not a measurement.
{"formula": "Sc3AsP2", "space_group": "P-3m1", "property": "electric field gradients and quadrupole couplings", "method": {"name": "r²SCAN", "program": "dft", "known_error": "In our tests on 74 crystals, 83 quadrupole couplings of various elements lay typically 10% from the measured ones, and within 25% four times in five, though small ones can be far off."}, "caution": "Some of these results are doubtful; see the notes after them.", "values": {"sites": null}, "structure": {"cell": {"a": 3.796, "c": 9.306}, "sites": [["Sc", "1a", 0, 0, 0], ["Sc", "2d", "1/3", "2/3", 0.3268], ["As", "1b", 0, 0, 0.5], ["P", "2d", "1/3", "2/3", 0.836]], "relaxed_in": "r²SCAN", "starting_structure": "a calculated one from the Open Quantum Materials Database"}, "ground_state": {"method": "r²SCAN", "program": "dft", "energy_above_hull_meV_per_atom": 3, "magnetic_order": "none"}, "notes_on_the_results": {"notes": ["The gradients are for atoms at rest. Vzz is the tensor's principal value of largest size, in 10²¹ V/m², and η its asymmetry. C_Q is the size of eQVzz/h, for ⁷⁵As, which has spin 3/2 and Q = +311 mb (Stone, IAEA, INDC(NDS)-0833, 2021). A site's number counts its element's sites in the structure's order. None is given as a value, since a gradient at As didn't settle.", "The gradient at As didn't settle, since its Vzz of about +0.09 changes by 0.06 on a coarser mesh of k-points.", "Vzz at other sites: Sc1 +0.02, Sc2 under 0.005 in size, P −0.07.", "At another element's site that isn't called unsure, a coarser mesh of k-points may change the gradient by up to a quarter, or by 0.04 × 10²¹ V/m² where it is small."]}, "run_times": {"this_property": ["r²SCAN single point with electric field gradients (6 atoms, 3,888 k-points): 7 s on 16 vCPUs (AMD EPYC).", "r²SCAN single point with electric field gradients (6 atoms, 2,023 k-points): 18 s on 4 vCPUs (AMD EPYC).", "Together these used 3.1 vCPU-minutes."]}}